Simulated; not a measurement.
{"step": "CH3CH(CH3)NC(CH3)N* → CH3C(CH3)NC(CH3)N* + H*", "face": "Cu(111)", "about": "Part of a network of reactions for the thermal atomic layer deposition of Cu on itself. The slab was cut from the crystal at rev-vdW-DF2's lattice (a = 3.608 Å), and is 6.2 Å thick, with its lowest 50% of atoms held. In rev-vdW-DF2's tests of this slab with Cl, CO and an adatom, a finer k-mesh than the energies' moved an energy of adsorption by up to 0.02 eV (1.4%), a wider cell (where the site was the same) by 0.03 eV (2.2%), and more held layers by 0.04 eV (3.0%), where the percentages are of those energies' mean size.", "method": "Plane-wave PAW DFT in our DFT code. rev-vdW-DF2 made the structures and vibrations, from starts that learned potentials proposed, and r²SCAN+rVV10, optB88-vdW and RPBE are single points on those structures. optB88-vdW is close kin to rev-vdW-DF2, so their agreement shows little, and RPBE has no dispersion, so it binds large fragments too weakly. A star marks what is adsorbed. Each fragment is alone in its cell on a clean face, where a film that grows is crowded and rough. Energies are electronic, with no zero-point energy unless they say so. The slab is Cu64, with its lowest 32 atoms held, in a cell of 0.90 nm² by 25 Å, with a dipole correction. Its k-mesh is 2×2 shifted for structures and 4×4 shifted for energies, which are extrapolated from a Gaussian smearing of 0.2 eV. Each energy had a search for lower electronic states. rev-vdW-DF2's also tested for a magnet, and the other methods have spin only where it found one. Wavenumbers are with the slab held still, so by the reduced mass the stretch of a bond to one of its atoms is too low, by up to about half where that atom is much the lighter. Reactants and products are each at their lowest found, and apart, from runs that aren't among those timed here. Atoms count as bonded within 1.22 times the sum of their covalent radii plus 0.1 Å, and hollows of different stacking aren't told apart.", "search": "The learned potential PET-MAD began 18 scans and 40 guesses with the bonds half made, and refined the lowest, which it also tried at 24 other places. Another learned potential climbed from 32 copies of the lowest tops. DFT tried 4 of the lowest paths, and a lower one may exist. Moves between sites and conformers are taken to be faster than the step. One calculator jumped between all these structures, which is the likely cause of any warning on its trajectory's energy.", "known_errors": ["Against 15 barriers of small molecules on Ru, Rh, Ir and NiAl, derived from measurements (three are those of functionals that match molecular beams, one of them RPBE), the mean absolute error was 0.41 eV (46% of the mean size) in rev-vdW-DF2, 0.50 (55%) in r²SCAN+rVV10, 0.35 (39%) in optB88-vdW and 0.16 (18%) in RPBE. On average rev-vdW-DF2 put the 7 from the gas 0.56 eV (77%) too low, the 5 splittings on the surface 0.29 eV (31%) too low and the 3 recombinations 0.28 eV (22%) too high. In rev-vdW-DF2, 29 differences between them of over 0.2 eV (0.87 on average) were 58% off, and 86% had the right sign. So rev-vdW-DF2 missed our pass mark (0.2 eV and 25%, with differences under 50% off and 85% right in sign). RPBE met it. Trends between faces are barely tested. No measured case had a halogen, a precursor or a large ligand, or was on Mo or a silicide.", "A random 162 steps were searched again on PET-MAD alone, about three times as hard and from another seed. In rev-vdW-DF2 its top was over 0.1 eV lower (about 14% of a typical barrier) in 24, and that much higher in 11. Only 10 of the lower ones were converged saddles that lead to the products, and those were at most 0.5 eV lower.", "As a test of the program alone, VASP made r²SCAN+rVV10 single points on the same structures for 1099 steps of smaller fragments without spin. Its barriers differed from our DFT code's by a mean 0.004 eV (0.6% of their mean size), and by at most 0.03."], "outcome": "The top is a saddle that was converged on DFT's forces, with a negative curvature along its mode. DFT relaxations from its two sides gave the structures before and after it. Those could stop at 0.05 eV/Å, so either may be a shelf and no true minimum.", "top_above_the_reactants_eV": {"rev-vdW-DF2": 0.98, "r²SCAN+rVV10": 1.02, "optB88-vdW": 1.02, "RPBE": 1.02, "range": "0.04 eV, 4% of their mean size (0.04 eV without RPBE)"}, "reaction_energy_eV": {"rev-vdW-DF2": 0.44, "r²SCAN+rVV10": 0.44, "optB88-vdW": 0.46, "RPBE": 0.26, "range": "0.20 eV, 50% of their mean size (0.02 eV without RPBE)", "signs": "agree"}, "rates": {"about": "By transition-state theory, at kT/h over the highest in free energy of the top and the two sides, with no tunnelling, diffusion or count of equivalent paths. Where two fragments meet, a constant is per site, and is to be multiplied by both coverages. The adsorbate's atoms vibrate harmonically on a rigid slab, with imaginary modes and those under 50 cm⁻¹ raised to that, which understates the entropy of what is loosely bound.", "°C": [200, 300, 400], "forward": {"rev-vdW-DF2_zero_point_change_to_the_top_eV": -0.21, "rev-vdW-DF2_prefactor_over_the_top_at_300_°C_per_s": "1.1e+13", "log10_rate_constant_per_s": {"rev-vdW-DF2": [4.8, 6.3, 7.4], "r²SCAN+rVV10": [4.3, 5.9, 7.1], "optB88-vdW": [4.4, 6.0, 7.1], "RPBE": [4.4, 6.0, 7.1], "range": [0.5, 0.4, 0.3], "range_without_RPBE": [0.5, 0.4, 0.3]}}, "backward": {"rev-vdW-DF2_zero_point_change_to_the_top_eV": -0.05, "rev-vdW-DF2_prefactor_over_the_top_at_300_°C_per_s": "9.0e+11", "log10_rate_constant_per_s": {"rev-vdW-DF2": [6.6, 7.6, 8.3], "r²SCAN+rVV10": [6.3, 7.3, 8.0], "optB88-vdW": [6.5, 7.4, 8.1], "RPBE": [4.3, 5.7, 6.6], "range": [2.3, 1.9, 1.7], "range_without_RPBE": [0.3, 0.3, 0.3]}}}, "in_rev-vdW-DF2": {"apart": {"CH3CH(CH3)NC(CH3)N*": "N to 3 Cu; N to 1 Cu", "CH3C(CH3)NC(CH3)N*": "N to 3 Cu", "H*": "H to 3 Cu"}, "along_the_path": {"before": {"eV_against_the_top_on_the_structures_mesh": -0.52, "parting_C8–H9_Å": 1.14, "bonded": "N to 3 Cu"}, "top": {"eV_against_the_top_on_the_structures_mesh": 0.0, "parting_C8–H9_Å": 1.68, "bonded": "N to 3 Cu"}, "after": {"eV_against_the_top_on_the_structures_mesh": -0.43, "parting_C8–H9_Å": 2.96, "bonded": "N to 3 Cu; H to 3 Cu"}}, "at_the_top": {"bonds_to_the_slab_Å": {"N6–Cu(s)": [1.92, 1.94, 1.99]}, "own_bonds_Å": {"C1–C5": 1.5, "C5–N6": 1.35, "C5–N7": 1.32, "N7–C8": 1.33, "C8–C10": 1.51, "C8–C14": 1.52}, "bader_charge_e": -0.75, "bader_charges_e": {"C1": 0.02, "C5": 1.06, "N6": -1.18, "N7": -1.21, "C8": 0.53, "C10": 0.03, "C14": 0.02}, "work_function_eV": {"clean": 5.02, "with_it": 4.22}, "d_band_centre_of_the_bonded_atoms_when_clean_eV": -2.44, "largest_move_of_a_slab_atom_Å": 0.14, "wavenumbers_cm-1": "770i 51 53 86 103 137 144 163 217 226 241 279 292 342 465 490 548 610 622 736 800 844 885 912 963 981 1008 1050 1084 1192 1283 1327 1336 1342 1350 1409 1410 1412 1417 1431 1436 1521 2917 2922 2929 2985 2988 2992 3014 3033 3045", "structure_Å": "C1 0.00 0.00 3.36; H2 0.63 -0.74 2.83; H3 -0.24 -0.37 4.36; H4 0.59 0.93 3.43; C5 -1.25 0.27 2.56; N6 -1.14 0.62 1.27; N7 -2.41 0.05 3.16; C8 -3.63 0.53 2.93; H9 -3.90 0.49 1.27; C10 -4.78 -0.36 3.36; H11 -4.59 -1.40 3.08; H12 -5.73 -0.03 2.91; H13 -4.87 -0.30 4.46; C14 -3.84 2.02 3.14; H15 -3.04 2.61 2.68; H16 -3.84 2.21 4.22; H17 -4.81 2.35 2.73; Cu(s) 0.20 1.35 0.10; Cu(s) -1.17 -0.94 0.03; Cu(s) -2.52 1.34 0.11"}}, "run_times": ["a search for a fragment's poses with the learned potential PET-MAD (81 atoms): 694 s on 16 vCPUs (AMD EPYC).", "a search for a step's saddles with the learned potential PET-MAD (81 atoms): 905 s on 16 vCPUs (Intel Xeon).", "rev-vdW-DF2 search for a saddle and its ends in our DFT code, with the learned potential PET-MAD choosing the steps, 2 runs (81 atoms): 454 to 1,088 s each on 16 vCPUs (AMD EPYC).", "rev-vdW-DF2 relaxation of a slab in our DFT code (64 atoms): 33 s on 16 vCPUs (AMD EPYC).", "rev-vdW-DF2 single point on a slab in our DFT code, with a search for lower electronic states, 3 runs (64 to 81 atoms): 22 to 346 s each on 16 vCPUs (AMD EPYC).", "r²SCAN+rVV10 single point on a slab in our DFT code, with a search for lower electronic states, 2 runs (64 to 81 atoms): 188 to 210 s each on 16 vCPUs (AMD EPYC).", "optB88-vdW single point on a slab in our DFT code, with a search for lower electronic states, 2 runs (64 to 81 atoms): 73 to 108 s each on 16 vCPUs (Intel Xeon).", "RPBE single point on a slab in our DFT code, with a search for lower electronic states, 2 runs (64 to 81 atoms): 50 to 113 s each on 16 vCPUs (AMD EPYC).", "searches for saddles and their ends with a learned potential, and not DFT (81 atoms): 23 s on one shared H100.", "rev-vdW-DF2 force constants of an adsorbate by finite differences in our DFT code, 3 runs (81 atoms): 545 to 982 s each on 16 vCPUs (AMD EPYC, Intel Xeon)."]}